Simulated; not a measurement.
{"formula": "NiP2O7", "space_group": "P-1", "property": "band gap", "method": {"name": "HSE06, without phonons or spin–orbit coupling", "program": "dft", "known_error": "In our tests on 44 magnetic insulators of 3d metals, HSE06 missed the measured gap, mostly an edge of absorption, by 0.7 eV on average, and was usually too wide."}, "notes": ["The least direct gap is taken within one spin.", "HSE06 can hold up moments and open a false gap in a compound that is really a metal, as many with one d electron or a mixed valence are.", "Coordinates of k are in the reciprocal axes of the conventional cell.", "The remaining notes are on the crystal's structure and ground state.", "r²SCAN+U can choose the wrong magnetic order, or give one to a crystal that really has none."], "caution": "The crystal's structure or ground state is in some doubt; see the notes after the results.", "values": {"band_gap_eV": 1.12, "gap_type": "indirect, but nearly direct", "valence_top_at": "zone-boundary point k = (0, 0.5, 0)", "conduction_bottom_at": "zone-boundary point k = (0.5, −0.5, 0)", "least_direct_gap_eV": 1.14, "least_direct_gap_at": "zone-boundary point k = (0.5, −0.5, 0)", "sizes_of_the_largest_moments_within_atomic_spheres_μB": {"Ni": 1.86, "O": 0.53}}, "structure": {"cell": {"a": 6.441, "b": 6.516, "c": 6.695, "alpha": 89.3, "beta": 113.36, "gamma": 94.08}, "sites": [["Ni", "2i", 0.1045, 0.357, 0.2044], ["P", "2i", 0.2216, 0.8524, 0.2454], ["P", "2i", 0.3487, 0.6137, 0.6572], ["O", "2i", 0.0603, 0.6688, 0.1305], ["O", "2i", 0.118, 0.0527, 0.2378], ["O", "2i", 0.1917, 0.6619, 0.7643], ["O", "2i", 0.2522, 0.4145, 0.5248], ["O", "2i", 0.3494, 0.7938, 0.4927], ["O", "2i", 0.4002, 0.9054, 0.1509], ["O", "2i", 0.4091, 0.4007, 0.1879]], "relaxed_in": "r²SCAN+U (U = 2.4 eV on Ni)", "starting_structure": "a calculated one from the Alexandria database"}, "ground_state": {"method": "r²SCAN+U", "program": "dft", "energy_above_hull_meV_per_atom": 222, "band_gap_eV": 0.29, "magnetic_order": "ferromagnetic"}, "notes_on_the_results": {"notes": ["Both edges belong to the minority spin.", "The remaining notes are on the crystal's structure and ground state.", "Another structure of this formula, one from the Materials Project in space group P2_1, lies 30 meV per atom below the crystal."]}, "run_times": {"this_property": ["HSE06 single point with band energies, 2 runs (20 atoms, 36 k-points, bands at 7 k-points, spin-polarised): 36 s each on 16 vCPUs (AMD EPYC)."]}}